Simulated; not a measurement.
{"formula": "V2WGe6", "space_group": "C222", "property": "Bader charges", "method": {"name": "r²SCAN, with Bader's analysis of the density", "program": "our DFT code", "known_error": "In our tests on over 100 crystals, our DFT code's and VASP's mean charges of an element differed by 0.01 e in the median, and by about 0.3 e at most, in perchlorates, where our DFT code's match a calculation with all the electrons."}, "notes": ["Sites are numbered by element in the order of the structure's list, and are given only where an element's atoms differ by 0.05 e or more.", "A Bader charge is not an oxidation state: in a salt it's usually smaller, and in an alloy it also counts how the atoms share the space.", "Our own script averages the atoms' charges, and gives any maximum of the density on a bond between two like atoms of a non-metal or metalloid to those atoms.", "Electrons between the atoms, as in an electride, count as an atom's unless the density has a maximum there.", "The values leave out spin–orbit coupling.", "The remaining notes are on the crystal's structure and ground state.", "r²SCAN can give a metal moments that are too large, or that the real one lacks, and can choose the wrong order."], "structure": {"cell": {"a": 4.82, "b": 8.317, "c": 6.615}, "sites": [["V", "4k", 0.25, 0.25, 0.6683], ["W", "2a", 0, 0, 0], ["Ge", "4g", 0, 0.3324, 0], ["Ge", "8l", 0.2438, 0.4162, 0.3364]], "relaxed_in": "r²SCAN", "starting_structure": "a calculated one from the Alexandria database"}, "values": {"mean_charges_e": {"V": 0.96, "W": 0.35, "Ge": -0.38}, "charges_of_unlike_sites_e": {"Ge1": -0.35, "Ge2": -0.4}, "mean_basin_volumes_Å3": {"V": 10.6, "W": 16.2, "Ge": 15.9}}, "ground_state": {"method": "r²SCAN", "program": "our DFT code", "energy_above_hull_meV_per_atom": 114, "magnetic_order": "antiferromagnetic"}, "run_times": {"this_property": ["Our DFT code, r²SCAN single point with Bader charges (18 atoms, 350 k-points, spin-polarised): 2.3 min on 16 vCPUs (AMD EPYC)."]}}